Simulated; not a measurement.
{"formula": "Zr3Cu4Ge4", "space_group": "Immm", "property": "electric field gradients and quadrupole couplings", "method": {"name": "r²SCAN", "program": "dft", "known_error": "In our tests on 74 crystals, 83 quadrupole couplings of various elements lay typically 10% from the measured ones, and within 25% four times in five, though small ones can be far off."}, "notes": ["The gradients are for atoms at rest. Vzz is the tensor's principal value of largest size. A coupling is the size of eQVzz/h, for the isotope's tabulated quadrupole moment Q (Stone, IAEA, INDC(NDS)-0833, 2021). A site's number counts its element's sites in the structure's order."], "structure": {"cell": {"a": 3.995, "b": 6.507, "c": 13.293}, "sites": [["Zr", "2a", 0, 0, 0], ["Zr", "4j", 0.5, 0, 0.3753], ["Cu", "8l", 0, 0.308, 0.3293], ["Ge", "4h", 0, 0.1989, 0.5], ["Ge", "4i", 0, 0, 0.2161]], "relaxed_in": "r²SCAN", "starting_structure": "a calculated one, made by putting other elements into a structure from the Materials Project or the Crystallography Open Database and relaxing it with the learned potential PET-OMat"}, "values": {"sites": {"Zr1": {"Vzz_1e21_V_per_m2": -2.74, "asymmetry": 0.37, "isotope": "91Zr", "quadrupole_coupling_size_MHz": 11.7, "highest_NQR_line_MHz": 3.41}, "Zr2": {"Vzz_1e21_V_per_m2": 2.28, "asymmetry": 0.39, "isotope": "91Zr", "quadrupole_coupling_size_MHz": 9.7, "highest_NQR_line_MHz": 2.83}, "Cu": {"Vzz_1e21_V_per_m2": -1.56, "asymmetry": 0.52, "Vzz_axis": "towards a neighbouring Cu", "isotope": "63Cu", "quadrupole_coupling_size_MHz": 8.29, "highest_NQR_line_MHz": 4.33}, "Ge1": {"Vzz_1e21_V_per_m2": 5.76, "asymmetry": 0.26, "isotope": "73Ge", "quadrupole_coupling_size_MHz": 27.3, "highest_NQR_line_MHz": 4.53}, "Ge2": {"Vzz_1e21_V_per_m2": 7.75, "asymmetry": 0.15, "isotope": "73Ge", "quadrupole_coupling_size_MHz": 36.7, "highest_NQR_line_MHz": 6.11}}}, "ground_state": {"method": "r²SCAN", "program": "dft", "energy_above_hull_meV_per_atom": 16, "magnetic_order": "none"}, "notes_on_the_results": {"notes": ["By Löwdin's projections, Cu's d orbitals hold 9.70 electrons, and dxy + dx²−y² − (dxz + dyz)/2 − dz² is +0.01, with z along the axis of Vzz. These counts move charge from anions to cations, so they compare only between sites with like neighbours, and to about 0.03 electron. A positive imbalance makes Vzz more positive, but uneven p orbitals, which aren't counted, often outweigh it.", "At Zr1, Zr2, Ge1 and Ge2, a coarser mesh of k-points may change the gradient by up to a quarter, or by 0.04 × 10²¹ V/m² where it is small."]}, "run_times": {"this_property": ["r²SCAN single point with electric field gradients (11 atoms, 1,080 k-points): 19 s on 16 vCPUs (AMD EPYC).", "r²SCAN single point with electric field gradients (11 atoms, 540 k-points): 31 s on 4 vCPUs (AMD EPYC).", "r²SCAN single point (11 atoms, 540 k-points): 49 s on 4 vCPUs (AMD EPYC).", "Together these used 10 vCPU-minutes."]}}